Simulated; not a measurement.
{"formula": "Na3CeU2N6", "space_group": "C2/m", "property": "refractive index and optical absorption", "method": {"name": "r²SCAN by independent particles, moved to HSE06's gap, without excitons, local fields, phonons or spin–orbit coupling", "program": "dft", "known_error": "We have no test on magnets, and in our tests on 54 other crystals with direct gaps over 1.2 eV, it missed the refractive index measured below the gap by 3% on average."}, "notes": ["Spin–orbit coupling, which is left out, splits a partly filled f shell, and may change the gap and this spectrum markedly.", "The onsets share the error of HSE06's gap. We have no test on such magnets, and in our tests on four magnetic dioxides of actinides HSE06 missed the measured gap by 0.3 eV on average.", "The remaining notes are on the crystal's structure and ground state.", "A partly filled 5f shell has several states in r²SCAN, and a calculation can end in one that is up to 0.1 eV per atom above the lowest, with another gap and another ranking of the magnetic orders. In our tests against measurement, r²SCAN bound U₂N₃ too strongly, by 0.12 to 0.15 eV per atom, though it had UN's formation energy right.", "The ground state's moments on uranium are the spins alone, without the orbital moments that spin–orbit coupling brings. The real moments on uranium, and their order, may be quite different, or they may vanish.", "r²SCAN puts the filled 5f levels of uranium too high and the empty ones too low, so the real gap may be much wider than r²SCAN's.", "The ground state's band edges weren't searched for again with spin–orbit coupling, so its gap with that may be too wide. The ground state's two gaps alone don't show whether spin–orbit coupling has inverted the bands.", "With spin–orbit coupling a gap in r²SCAN is usually too narrow, unless the bands are inverted, so it needn't be nearer the real one than the gap without.", "r²SCAN can choose the wrong magnetic order, or give one to a crystal that really has none."], "caution": "The crystal's structure or ground state is in some doubt; see the notes after the results.", "values": {"refractive_index_at_long_wavelengths": 2.45, "electronic_permittivity": 5.98, "refractive_index_at_589_nm": 2.63, "refractive_index_at_589_nm_by_polarisation": {"at 34° from c": 2.2, "at 44° from b": 2.78, "at 46° from b": 2.87}, "birefringence_at_long_wavelengths": 0.519, "birefringence_at_589_nm": 0.664, "abbe_number": null, "onset_of_direct_absorption_at_1_per_μm_eV": 2.46, "onset_above_band_gap_eV": 0.04, "onset_of_direct_absorption_at_10_per_μm_eV": 2.51, "direct_absorption_at_589_nm_per_μm": 0, "efficiency_of_an_ideal_solar_cell_0.5_μm_thick_by_direct_absorption_percent": 11.8}, "structure": {"cell": {"a": 15.113, "b": 3.541, "c": 6.938, "beta": 101.89}, "sites": [["Na", "2a", 0, 0, 0], ["Na", "4i", 0.3311, 0, 0.6643], ["Ce", "2c", 0, 0, 0.5], ["U", "4i", 0.3328, 0, 0.1673], ["N", "4i", 0.1591, 0, 0.6307], ["N", "4i", 0.1842, 0, 0.048], ["N", "4i", 0.4763, 0, 0.2672]], "relaxed_in": "r²SCAN", "starting_structure": "a calculated one from the Alexandria database"}, "ground_state": {"method": "r²SCAN", "program": "dft", "energy_above_hull_meV_per_atom": 4, "magnetic_order": "antiferromagnetic"}, "notes_on_the_results": {"notes": ["Every transition is moved up by 2.00 eV, which makes the least direct gap 2.46 eV, as in HSE06. The band gap in HSE06 is 2.41 eV, and without phonons nothing is absorbed between the two.", "The transition across r²SCAN's least direct gap is forbidden or nearly so: its Kane energy 2|p|²/m is under 0.01 eV. The first transition at that point whose mean Kane energy is 1 eV or more lies 2.48 eV higher. But absorption is strong just above that gap, so the transition across the least direct gap doesn't describe the edge.", "The polarisations' onsets lie close together: their spread, from where one reaches 1 per μm to where all do, is 0.05 eV.", "Up to 9 eV, the mean ε₂, smoothed by 0.1 eV, has peaks of 2.6 at 2.6 eV and 8.1 at 5.1 eV.", "The mean index rises by 0.3328 from 656 to 486 nm, for an Abbe number of 4.9, which doesn't count, since the crystal absorbs at or near those wavelengths.", "Sunlight (AM1.5G) offers 7.3 mA/cm² above the band gap of 2.41 eV, of which a film 500 nm thick on a mirror, with no reflection at its front, absorbs 6.1. With only the radiative loss of a perfect absorber with that gap, a film's efficiency would be 11.8%. That is as uncertain as the absorption near the edge.", "The shift exceeds the gap that it corrects, so the strength of the absorption near the edge is uncertain. Where that absorption is strong, the index is uncertain too, even at long wavelengths. In a magnet one shift for all transitions is crude, and those within an ion's own shell, which colour many such crystals, are missing. Its magnetic order, with its orbitals, has less symmetry than the given structure, and so adds to any difference between polarisations. Domains, or warmth, would average that part out. With uranium, spin–orbit coupling could lower the edge by anything from almost nothing to about 1.2 eV, and no value from this spectrum is corrected for that. If p, d or f levels of uranium form a band edge, spin–orbit coupling mixes them, which can brighten a weak or forbidden transition, though not one that parity forbids. r²SCAN misplaces the f levels of Ce and uranium, so the transitions from or to them are unreliable.", "The remaining notes are on the crystal's structure and ground state.", "In its magnetic order, a distortion shifts atoms by up to 0.05 Å, which is averaged out in the structure that is given."]}, "run_times": {"this_property": ["HSE06 single point with band energies, 2 runs (48 atoms, 12 k-points, bands at 6 k-points, spin-polarised): 26 to 41 min each on 32 vCPUs (Intel Xeon).", "PBEsol+U single point, 2 runs (48 atoms, 6 k-points, spin-polarised): 2.2 to 4.1 min each on 4 vCPUs (Intel Xeon).", "PBEsol+U search for the lowest filling of the orbitals (48 atoms, 6 k-points, spin-polarised, light settings): 5.7 min on 4 vCPUs (Intel Xeon).", "r²SCAN single point with independent-particle optics, 2 runs (48 atoms, 160 k-points, spin-polarised): 11 min (1 k-point for the optics, 200 empty bands) and 2.7 h (295 empty bands, k·p interpolation between the k-points) on 32 vCPUs (Intel Xeon).", "Together these used 129 vCPU-hours."]}}